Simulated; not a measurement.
{"formula": "SrCa4Au5", "space_group": "P4/mmm", "property": "electric field gradients and quadrupole couplings", "method": {"name": "r²SCAN", "program": "dft", "known_error": "In our tests on 74 crystals, 83 quadrupole couplings of various elements lay typically 10% from the measured ones, and within 25% four times in five, though small ones can be far off."}, "notes": ["Spin–orbit coupling is left out, which can move the gradients at and beside Au. In our tests it moved some heavy elements' by next to nothing, and Bi's in Bi₂Se₃ by over half."], "caution": "Some of these results are doubtful; see the notes after them.", "values": {"sites": null}, "structure": {"cell": {"a": 3.659, "c": 18.087}, "sites": [["Sr", "1a", 0, 0, 0], ["Ca", "2g", 0, 0, 0.2065], ["Ca", "2g", 0, 0, 0.4021], ["Au", "1d", 0.5, 0.5, 0.5], ["Au", "2h", 0.5, 0.5, 0.1125], ["Au", "2h", 0.5, 0.5, 0.3037]], "relaxed_in": "r²SCAN", "starting_structure": "a calculated one from the Alexandria database"}, "ground_state": {"method": "r²SCAN", "program": "dft", "energy_above_hull_meV_per_atom": 46, "magnetic_order": "none"}, "notes_on_the_results": {"notes": ["The gradients are for atoms at rest. Vzz is the tensor's principal value of largest size, in 10²¹ V/m², and η its asymmetry. C_Q is the size of eQVzz/h, for ¹⁹⁷Au, which has spin 3/2 and Q = +547 mb (Stone, IAEA, INDC(NDS)-0833, 2021). A site's number counts its element's sites in the structure's order. None is given as a value, since a gradient at Au didn't settle.", "The gradient at Au1 didn't settle, since its Vzz of about +0.09 changes by 0.61 on a coarser mesh of k-points.", "The gradient at Au2 didn't settle, since its Vzz of about −0.31 changes by 0.18 on a coarser mesh of k-points.", "The gradient at Au3 didn't settle, since its Vzz of about −0.67 changes by 0.60 on a coarser mesh of k-points.", "Vzz at other sites: Sr −2.98, Ca1 +0.65, Ca2 +0.40.", "At another element's site that isn't called unsure, a coarser mesh of k-points may change the gradient by up to a quarter, or by 0.04 × 10²¹ V/m² where it is small."]}, "run_times": {"this_property": ["r²SCAN single point with electric field gradients, 2 runs (10 atoms, 800 eV cutoff): 24 s (864 k-points) and 44 s (1,734 k-points) on 16 vCPUs (AMD EPYC)."]}}